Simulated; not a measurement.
{"formula": "Zr5AgSb3", "space_group": "P6_3/mcm", "property": "phonon spectrum", "method": {"name": "harmonic phonons by finite displacements in r²SCAN", "program": "The DFT code for the forces and phonopy 4.13 for the interpolation, with our own scripts for the force constants and sums", "known_error": "In our tests on crystals that r²SCAN makes metals without moments, the entropy at 298 K was typically 2% from the measured one and at worst 13% too low (13 crystals), the highest optical frequency at Γ, without any longitudinal shift, typically 4% and at worst 14% (14), and the zone's boundary wasn't tested."}, "notes": ["The force constants are from frozen waves at 4 distinct wavevectors, on a superlattice that is at least 11 Å across.", "The electrons are smeared by 0.15 eV, which weakens any anomaly that comes from the Fermi surface.", "The sums over the modes are given whether or not the crystal survives to each temperature, and leave out anharmonicity, thermal expansion and the electrons' part.", "The k-points can move a metal's low modes far: in our tests a denser mesh raised one by half in one metal, and made a large imaginary one real in another.", "An instability that the Fermi surface causes between the calculated wavevectors could be missed, as could a weak one to a uniform strain.", "The Debye temperature is that of a Debye spectrum with the same mean frequency, and can lie far from the usual one, which rests on the sound waves.", "The dispersion's lines are in the reciprocal axes of the conventional cell, and run from Γ up to the wave that doubles the primitive cell. A point with * is interpolated, which is least sure for the lowest branches, and can make a real mode imaginary.", "The values leave out spin–orbit coupling."], "structure": {"cell": {"a": 8.707, "c": 5.882}, "sites": [["Zr", "4d", "1/3", "2/3", 0], ["Zr", "6g", 0.2789, 0, 0.25], ["Ag", "2b", 0, 0, 0], ["Sb", "6g", 0.6201, 0, 0.25]], "relaxed_in": "r²SCAN", "starting_structure": "a calculated one from the Materials Project"}, "values": {"has_imaginary_modes": false, "highest_frequency_cm-1": 254, "optical_frequencies_at_gamma_cm-1": [65, 65, 84, 89, 90, 90, 92, 92, 94, 94, 100, 104, 110, 119, 119, 122, 127, 128, 128, 129, 129, 136, 143, 152, 152, 155, 155, 164, 165, 165, 173, 174, 174, 176, 176, 177, 178, 178, 180, 180, 184, 184, 186, 202, 202, 204, 204, 209, 216, 254, 254], "frequencies_at_zone_boundary_cm-1": {"M": [48, 53, 58, 58, 72, 75, 76, 76, 88, 91, 92, 93, 98, 109, 110, 112, 113, 115, 116, 123, 128, 129, 131, 138, 143, 145, 150, 154, 157, 157, 159, 159, 160, 160, 161, 164, 171, 173, 175, 176, 180, 181, 182, 182, 188, 197, 197, 206, 207, 208, 210, 214, 253, 254], "L": [65, 65, 75, 75, 87, 87, 88, 88, 98, 98, 102, 102, 113, 113, 118, 118, 119, 119, 124, 124, 126, 126, 139, 139, 147, 147, 148, 148, 154, 154, 155, 155, 160, 160, 160, 160, 166, 166, 178, 178, 179, 179, 188, 188, 195, 195, 199, 199, 202, 202, 206, 206, 210, 210], "A": [68, 68, 68, 68, 87, 87, 95, 95, 95, 95, 102, 102, 106, 106, 113, 113, 113, 113, 125, 125, 125, 125, 127, 127, 150, 150, 150, 150, 150, 150, 159, 159, 159, 159, 171, 171, 179, 179, 179, 179, 182, 182, 182, 182, 193, 193, 200, 200, 200, 200, 200, 200, 210, 210]}, "dispersion_cm-1": {"(ζ, 0, 0)": {"ζ = 0": [0, 0, 0, 65, 65, 84, 89, 90, 90, 92, 92, 94, 94, 100, 104, 110, 119, 119, 122, 127, 128, 128, 129, 129, 136, 143, 152, 152, 155, 155, 164, 165, 165, 173, 174, 174, 176, 176, 177, 178, 178, 180, 180, 184, 184, 186, 202, 202, 204, 204, 209, 216, 254, 254], "ζ = 1/4*": [27, 31, 57, 61, 67, 75, 80, 82, 82, 89, 93, 96, 98, 107, 109, 115, 117, 118, 118, 122, 125, 131, 134, 136, 139, 143, 149, 151, 155, 157, 158, 159, 163, 167, 168, 172, 173, 176, 177, 177, 179, 181, 182, 182, 187, 193, 199, 201, 206, 207, 212, 214, 254, 254], "ζ = 1/2": [48, 53, 58, 58, 72, 75, 76, 76, 88, 91, 92, 93, 98, 109, 110, 112, 113, 115, 116, 123, 128, 129, 131, 138, 143, 145, 150, 154, 157, 157, 159, 159, 160, 160, 161, 164, 171, 173, 175, 176, 180, 181, 182, 182, 188, 197, 197, 206, 207, 208, 210, 214, 253, 254]}, "(ζ, ζ, 0)": {"ζ = 0": [0, 0, 0, 65, 65, 84, 89, 90, 90, 92, 92, 94, 94, 100, 104, 110, 119, 119, 122, 127, 128, 128, 129, 129, 136, 143, 152, 152, 155, 155, 164, 165, 165, 173, 174, 174, 176, 176, 177, 178, 178, 180, 180, 184, 184, 186, 202, 202, 204, 204, 209, 216, 254, 254], "ζ = 1/3*": [54, 54, 60, 64, 71, 71, 78, 81, 81, 83, 83, 100, 109, 109, 109, 114, 116, 116, 118, 118, 129, 129, 131, 137, 141, 141, 147, 151, 157, 157, 160, 160, 160, 163, 166, 166, 166, 172, 172, 179, 181, 181, 181, 185, 185, 197, 199, 205, 205, 207, 214, 214, 253, 253], "ζ = 1/2": [48, 53, 58, 58, 72, 75, 76, 76, 88, 91, 92, 93, 98, 109, 110, 112, 113, 115, 116, 123, 128, 129, 131, 138, 143, 145, 150, 154, 157, 157, 159, 159, 160, 160, 161, 164, 171, 173, 175, 176, 180, 181, 182, 182, 188, 197, 197, 206, 207, 208, 210, 214, 253, 254]}, "(0, 0, ζ)": {"ζ = 0": [0, 0, 0, 65, 65, 84, 89, 90, 90, 92, 92, 94, 94, 100, 104, 110, 119, 119, 122, 127, 128, 128, 129, 129, 136, 143, 152, 152, 155, 155, 164, 165, 165, 173, 174, 174, 176, 176, 177, 178, 178, 180, 180, 184, 184, 186, 202, 202, 204, 204, 209, 216, 254, 254], "ζ = 1/4*": [36, 36, 73, 80, 80, 84, 86, 86, 89, 89, 94, 98, 99, 107, 109, 109, 114, 114, 121, 124, 124, 126, 126, 139, 140, 152, 153, 153, 154, 154, 156, 164, 164, 165, 171, 171, 172, 172, 178, 179, 179, 180, 180, 184, 184, 188, 201, 201, 202, 202, 209, 213, 236, 237], "ζ = 1/2": [68, 68, 68, 68, 87, 87, 95, 95, 95, 95, 102, 102, 106, 106, 113, 113, 113, 113, 125, 125, 125, 125, 127, 127, 150, 150, 150, 150, 150, 150, 159, 159, 159, 159, 171, 171, 179, 179, 179, 179, 182, 182, 182, 182, 193, 193, 200, 200, 200, 200, 200, 200, 210, 210]}}, "density_of_states": {"bin_width_cm-1": 20, "percent_of_modes": [0, 0, 2, 8, 11, 13, 11, 16, 16, 10, 11, 1, 2]}, "mean_frequency_cm-1": 144, "mean_frequency_by_element_cm-1": {"Zr": 155, "Ag": 118, "Sb": 133}, "debye_temperature_of_the_mean_frequency_K": 276, "widest_gap_cm-1": 0, "zero_point_energy_meV_per_atom": 26.7, "vibrational_free_energy_meV_per_atom": {"50 K": 26, "100 K": 22, "200 K": 1, "298 K": -31, "600 K": -174, "1000 K": -423}, "vibrational_entropy_J_per_K_mol_atoms": {"50 K": 3.6, "100 K": 12.6, "200 K": 26.8, "298 K": 36.2, "600 K": 53.2, "1000 K": 65.9}, "isochoric_heat_capacity_J_per_K_mol_atoms": {"50 K": 8.2, "100 K": 17.5, "200 K": 22.7, "298 K": 23.9, "600 K": 24.7, "1000 K": 24.8}, "isochoric_specific_heat_at_298_K_J_per_g_K": 0.231, "mean_on_site_force_constant_N_per_m": {"Zr": 140, "Ag": 100, "Sb": 142}, "rms_displacement_along_one_axis_at_298_K_Å": {"Zr": 0.074, "Ag": 0.084, "Sb": 0.073}, "rms_displacement_along_one_axis_at_0_K_Å": {"Zr": 0.037, "Ag": 0.039, "Sb": 0.035}, "rms_displacement_by_axis_at_298_K_Å": {"Zr": {"c": 0.074, "perpendicular to c": 0.073}, "Ag": {"c": 0.082, "perpendicular to c": 0.085}, "Sb": {"c": 0.077, "perpendicular to c": 0.071}}}, "ground_state": {"method": "r²SCAN", "program": "dft", "energy_above_hull_meV_per_atom": 0, "magnetic_order": "none"}, "notes_on_the_results": {"notes": ["The zone's boundary is listed only where a wave doubles the cell. The softest mode there has 43% of its kinetic energy on Zr, 41% on Sb and 16% on Ag, and moves the atoms mostly along c.", "The spectrum has no gap wider than 6 cm⁻¹."]}, "run_times": {"this_property": ["r²SCAN single point, 30 runs: from 25 s (18 atoms, 360 k-points) to 8.1 min (36 atoms, 180 k-points) on 16 vCPUs, summing to 1.9 h.", "phonopy, phonon spectrum and thermal properties from given force constants (18 atoms): 2 s on 4 vCPUs (AMD EPYC).", "phonopy, phonon density of states from given force constants (18 atoms): 2 s on 4 vCPUs (AMD EPYC).", "phonopy, phonon dispersion from given force constants (18 atoms): 2 s on 4 vCPUs (AMD EPYC).", "Together these used 31 vCPU-hours."]}}